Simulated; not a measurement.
{"formula": "GeBi2Po4", "space_group": "R-3m", "property": "electric field gradients and quadrupole couplings", "method": {"name": "r²SCAN+rVV10", "program": "dft", "known_error": "In our tests on 74 crystals, 83 quadrupole couplings of various elements lay typically 10% from the measured ones, and within 25% four times in five, though small ones can be far off."}, "notes": ["The gradients are for atoms at rest. Vzz is the tensor's principal value of largest size. A coupling is the size of eQVzz/h, for the isotope's tabulated quadrupole moment Q (Stone, IAEA, INDC(NDS)-0833, 2021, and for Bi arXiv:2503.19488). A site's number counts its element's sites in the structure's order. The gradients are calculated with harder PAW data than usual, which can change the gradients at elements other than Bi by about a tenth.", "Spin–orbit coupling is left out, which can move the gradients at and beside Bi and Po. In our tests it moved some heavy elements' by next to nothing, and Bi's in Bi₂Se₃ by over half.", "The remaining notes are on the crystal's structure and ground state.", "Nearly all the compounds of Po from which the hull is built are copies of like elements' compounds, so a missing competing phase is likelier than usual.", "Without spin–orbit coupling, the gap in r²SCAN+rVV10 of a compound of Pb, Bi or Po can be far wider than the real one, as it is in PbTe and Bi₂Te₃.", "With spin–orbit coupling a gap in r²SCAN+rVV10 is usually too narrow, so it needn't be nearer the real one than the gap without."], "values": {"sites": {"Ge": {"Vzz_1e21_V_per_m2": 0.35, "asymmetry": 0.0, "isotope": "73Ge", "quadrupole_coupling_size_MHz": 1.64, "highest_NQR_line_MHz": 0.274}, "Bi": {"Vzz_1e21_V_per_m2": 3.64, "asymmetry": 0.0, "Vzz_axis": "along c", "isotope": "209Bi", "quadrupole_coupling_size_MHz": 37.1, "highest_NQR_line_MHz": 6.19}, "Po1": {"Vzz_1e21_V_per_m2": 10.9, "asymmetry": 0.0}, "Po2": {"Vzz_1e21_V_per_m2": 7.23, "asymmetry": 0.0}}}, "structure": {"cell": {"a": 4.44, "c": 42.002}, "sites": [["Ge", "3a", 0, 0, 0], ["Bi", "6c", 0, 0, 0.4241], ["Po", "6c", 0, 0, 0.1341], ["Po", "6c", 0, 0, 0.2931]], "relaxed_in": "r²SCAN+rVV10", "starting_structure": "a guess, made by putting other elements into another crystal's structure, with its cell estimated from like compounds, by learned potentials and a fit to DFT's volumes"}, "ground_state": {"method": "r²SCAN+rVV10", "program": "dft", "energy_above_hull_meV_per_atom": 32, "magnetic_order": "none"}, "notes_on_the_results": {"notes": ["By Löwdin's projections, Bi's p orbital along the axis of Vzz holds 0.92 electrons, and the two across it 0.93 each on average. These counts move charge from anions to cations, so they compare only between sites with like neighbours, and to about 0.03 electron. In our tests an imbalance of under 0.2 electron followed the gradient poorly.", "The remaining notes are on the crystal's structure and ground state.", "Spin–orbit coupling takes the ground state's density of states at the Fermi level from 0.00 to 0.14 per eV per atom."]}, "run_times": {"this_property": ["r²SCAN+rVV10 single point with electric field gradients (7 atoms, 169 k-points, 800 eV cutoff): 57 s on 4 vCPUs (Intel Xeon).", "r²SCAN+rVV10 single point (7 atoms, 169 k-points): 35 s on 4 vCPUs (Intel Xeon).", "Together these used 6.1 vCPU-minutes."]}}